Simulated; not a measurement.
{"formula": "CsLiYCl5", "space_group": "C2/c", "property": "Bader charges", "method": {"name": "r²SCAN+rVV10, with Bader's analysis of the density", "program": "our DFT code", "known_error": "In our tests on over 100 crystals, our DFT code's and VASP's mean charges of an element differed by 0.01 e in the median, and by about 0.3 e at most, in perchlorates, where our DFT code's match a calculation with all the electrons."}, "notes": ["A Bader charge is not an oxidation state: in a salt it's usually smaller, and in an alloy it also counts how the atoms share the space.", "Our own script averages the atoms' charges, and gives any maximum of the density on a bond between two like atoms of a non-metal or metalloid to those atoms.", "The remaining notes are on the crystal's structure and ground state.", "The gap of a halide in r²SCAN+rVV10 is typically 25 to 35% too narrow, by our tests."], "values": {"mean_charges_e": {"Cs": 0.88, "Li": 0.91, "Y": 2.19, "Cl": -0.8}, "mean_basin_volumes_Å3": {"Cs": 38.4, "Li": 3.9, "Y": 13.9, "Cl": 36.5}}, "structure": {"cell": {"a": 8.801, "b": 12.08, "c": 9.886, "beta": 110.43}, "sites": [["Cs", "4e", 0, 0.3487, 0.25], ["Li", "4e", 0, 0.6896, 0.25], ["Y", "4a", 0, 0, 0], ["Cl", "4e", 0, 0.0718, 0.25], ["Cl", "8f", 0.0987, 0.1994, 0.6004], ["Cl", "8f", 0.1997, 0.4253, 0.9312]], "relaxed_in": "r²SCAN+rVV10", "starting_structure": "a calculated one from the Alexandria database"}, "ground_state": {"method": "r²SCAN+rVV10", "program": "our DFT code", "energy_above_hull_meV_per_atom": 59, "magnetic_order": "none"}, "notes_on_the_results": {"notes": ["The basins leave out 3% of the cell, where the density is under 0.001 electrons per bohr³."]}, "run_times": {"this_property": ["Our DFT code, r²SCAN+rVV10 single point with Bader charges (16 atoms, 96 k-points): 16 s on 16 vCPUs (Intel Xeon)."]}}